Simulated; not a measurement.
{"formula": "Ga(IO3)3", "space_group": "P6_3", "property": "point defect", "of": {"defect": "Ga vacancy"}, "method": {"name": "HSE06 supercell at one k-point, with the atoms held where r²SCAN left them after a search in PBEsol, and corrected for its size", "program": "VASP 6.6.1, with our DFT code for the band gap and the permittivities, and pydefect 0.10.1 for the correction"}, "notes": ["Charges from +3 to −3 were calculated, in a supercell of 78 atoms whose images lie 10.6 Å apart. There, at one mean-value k-point, away from Γ, VASP relaxed 51 defect structures with PBEsol, and then, with r²SCAN, the best at each charge that the defect held. A relaxation stops, often at its first step in the second functional, once it is predicted to gain under 4 meV more in the first or 8 meV in the second, and that gain is counted. One that runs out of steps may have up to 50 meV left. The size correction (after Kumagai and Oba) uses a static permittivity of 6.7 to 8.8 by axis.", "Each charge's spin was chosen at a k-point that splits degenerate levels, and in PBEsol unless another came close there, so a higher one may be the true one. Only the nearest neighbours are listed, so longer bonds may be left out.", "The remaining notes are on the crystal's structure and ground state.", "The gap in r²SCAN is typically 20 to 30% too narrow, by our tests."], "caution": "Some of these results are doubtful; see the notes after them.", "values": {"host_band_gap_eV": 4.91, "stable_charges": [1, 0, -3], "further_charges_may_be_stable": true, "transition_levels": [{"charges": "+1/0", "above_valence_band_eV": 2.2, "below_conduction_band_eV": 2.71}, {"charges": "0/-3", "above_valence_band_eV": 2.6, "below_conduction_band_eV": 2.31}]}, "structure": {"cell": {"a": 9.128, "c": 5.308}, "sites": [["Ga", "2b", "1/3", "2/3", 0], ["I", "6c", 0.0226, 0.3364, 0.642], ["O", "6c", 0.0482, 0.2207, 0.8928], ["O", "6c", 0.127, 0.5498, 0.7894], ["O", "6c", 0.1915, 0.7128, 0.2283]], "relaxed_in": "r²SCAN", "starting_structure": "a measured one from the Crystallography Open Database"}, "ground_state": {"method": "r²SCAN", "program": "our DFT code", "energy_above_hull_meV_per_atom": 0, "magnetic_order": "none"}, "notes_on_the_results": {"notes": ["VASP then ran HSE06 on eight of the defect's structures and on the perfect cell, with the atoms held. Those are the states that were stable in r²SCAN or might become so, and the hybrid hasn't tested any other charge. The valence-band top is the perfect cell's highest level, moved by r²SCAN's step from its k-point to the true top, and the gap of 4.9 eV is HSE06's by our DFT code. These values leave out spin–orbit coupling, which narrows the ground state's gap by 0.06 eV.", "As the Fermi level rises through the gap, the defect's charge goes from +1 to 0, then −3. (+1/0) lies 2.20 eV above the valence-band top and 2.71 eV below the conduction-band bottom. (0/−3) lies 2.60 eV above the valence-band top and 2.31 eV below the conduction-band bottom. It takes more than one electron at once (negative U), and there the charge −1 lies 0.07 eV higher and −2 lies 0.37 eV higher.", "Counting from the valence-band top, the study from r²SCAN's energies, in the same gap, has (+1/0) at 2.11 eV; (0/−3) at 2.56 eV.", "At a charge of −3, its 6 nearest O (at first 1.97 Å away) move by 0.1 to 0.6 Å outwards. At a charge of 0, with one unpaired electron and 96% of the atoms' spin on two O, one O atom nearby moves 2.5 Å, into the empty site, and then has 1 O at 1.31 Å, while 2 other O atoms move 1.3 to 2.0 Å. At a charge of +1, with two unpaired electrons and 97% of the atoms' spin on two O, one O atom nearby moves 2.1 Å, into the empty site, and then has 1 O at 1.24 Å, while 2 other O atoms move 1.1 to 2.0 Å.", "At a charge of +1, HSE06 leaves a force of 2.0 eV/Å, net of any in the perfect cell, on an atom, so that state might gain up to some tenths of an eV by relaxing.", "At a charge of +3 at least one starting structure didn't settle, or rearranged the whole cell, and is left out. At a charge of −1 or above, the vacancy's holes can bond the anions around it in many ways. So further starting structures brought those anions together, or moved one towards the empty site. The most promising new structures, if any, were also relaxed in r²SCAN, and count where it finds them clearly lower. A still lower one isn't ruled out.", "HSE06 often makes so wide a gap too narrow, by a few tenths of an eV or, in the widest, by over 2 eV, so levels may lie further from one edge or both than is given, and one just inside the true gap may be missed."], "on_the_method": {"known_error": "This sort of defect wasn't checked systematically, but donors' levels deeper than 0.1 eV were 0.3 eV from measured ones on average, and anion vacancies' 0.5 eV."}}, "run_times": {"this_property": ["Our DFT code, r²SCAN single point (26 atoms, 45 k-points): 16 s on 4 vCPUs (AMD EPYC).", "Our DFT code, HSE06 single point with band energies (26 atoms, 16 k-points, bands at 2 k-points): 63 s on 16 vCPUs (AMD EPYC).", "Our DFT code, r²SCAN single point with band energies (26 atoms, 96 k-points, bands at 4 k-points): 23 s on 4 vCPUs (AMD EPYC).", "Our DFT code, r²SCAN DFPT Γ-point phonons, permittivity and Born charges with their ground state (26 atoms, 45 k-points, further k-points of its own for the field's response): 76 s on 16 vCPUs (AMD EPYC).", "pydefect, finite-size charge corrections, 71 runs: 2 to 4 s each on 4 vCPUs, summing to 2.9 min.", "Its runs, timed or not, include those on the perfect crystal, and the semilocal search for the defect's structures."]}}